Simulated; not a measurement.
{"formula": "Hg2SiTe4", "space_group": "I-42m", "property": "effective masses", "method": {"name": "r²SCAN+rVV10 without spin–orbit coupling or phonons, as the bare bands' conductivity masses, averaged over each edge's carriers at 300 K", "program": "The DFT code and BoltzTraP2 26.3.1", "known_error": "In our tests against HSE06 with spin–orbit coupling, r²SCAN's mean masses were 8% off for the electrons of 12 semiconductors and 13% off for the holes of nine, which were mostly too light."}, "notes": ["A carrier's mass is the harmonic mean over directions.", "The distance to the next band is the least at one k-point, among the states within 0.1 eV of the edge.", "Spin–orbit coupling on its heavy atoms can change the masses markedly.", "Spin–orbit coupling splits a degenerate valence top, and can make the holes' density-of-states mass lighter.", "The remaining notes are on the crystal's structure and ground state.", "Without spin–orbit coupling, a narrow gap in r²SCAN+rVV10 of a compound of Sb, Te, Hg or Tl can be too wide as well as too narrow.", "With spin–orbit coupling a gap in r²SCAN+rVV10 is usually too narrow, so it needn't be nearer the real one than the gap without."], "caution": "The crystal's structure or ground state is in some doubt; see the notes after the results.", "values": {"electron_mass_mₑ": 0.14, "electron_masses_by_direction_mₑ": {"in the ab plane": 0.11, "along c": 0.4}, "electron_density_of_states_mass_mₑ": 0.16, "effective_density_of_conduction_states_at_300_K_per_cm3": 1.6e+18, "conduction_bottom_at": "Γ", "distance_to_the_next_conduction_band_eV": 0.77, "hole_mass_mₑ": 0.54, "hole_masses_by_direction_mₑ": {"in the ab plane": 0.52, "along c": 0.58}, "hole_density_of_states_mass_mₑ": 0.88, "effective_density_of_valence_states_at_300_K_per_cm3": 2.1e+19, "valence_top_at": "Γ", "distance_to_the_next_valence_band_eV": 0.0}, "structure": {"cell": {"a": 6.432, "c": 11.351}, "sites": [["Hg", "4d", 0, 0.5, 0.25], ["Si", "2a", 0, 0, 0], ["Te", "8i", 0.2467, 0.2467, 0.1019]], "relaxed_in": "r²SCAN+rVV10", "starting_structure": "a calculated one from the Open Quantum Materials Database"}, "ground_state": {"method": "r²SCAN+rVV10", "program": "dft", "energy_above_hull_meV_per_atom": 18, "magnetic_order": "none"}, "notes_on_the_results": {"notes": ["Two bands meet at the valence top, to within 5 meV.", "The remaining notes are on the crystal's structure and ground state.", "The crystal lies 18 meV per atom above another structure of this formula, one built by analogy with a form of Hg₂GeSe₄, in space group I-4."]}, "run_times": {"this_property": ["r²SCAN+rVV10 single point with band energies (7 atoms, 36 k-points, bands at 30 k-points): 16 s on 4 vCPUs (Intel Xeon).", "r²SCAN+rVV10 single point with band energies, 5 runs (7 atoms, 36 k-points): from 6 s (bands at 132 k-points) to 32 s (bands at 320 k-points) on 16 vCPUs, summing to 91 s.", "BoltzTraP2, band interpolation and Boltzmann transport (7 atoms, 3 bands, 562 irreducible k-points): 11 s on 4 vCPUs (AMD EPYC).", "Together these used 26 vCPU-minutes."]}}